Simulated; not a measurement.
{"formula": "Sr3Al2P4", "space_group": "Pnnm", "property": "phonon spectrum", "method": {"name": "harmonic phonons by finite displacements in r²SCAN+rVV10", "program": "The DFT code for the forces and phonopy 4.13 for the interpolation, with our own scripts for the force constants and sums", "known_error": "In our tests of r²SCAN on insulators without moments, the highest optical frequency at Γ, without any longitudinal shift, was typically 1.3% from the measured one (91 crystals) and the entropy at 298 K 1.2% (62), with nine in ten within about 6 and 4%, but one soft polar mode was 30% too low."}, "notes": ["The force constants are from frozen waves at 8 distinct wavevectors, on a superlattice that is at least 8 Å across.", "The LO–TO splitting is from Born charges and ε∞ found by perturbation theory with r²SCAN.", "The optical frequencies at Γ are without the shift of the longitudinal modes.", "On a superlattice under 10 Å across the displacements may be off by 5% or more, since it has few of the long waves on which they rest.", "The sums over the modes are given whether or not the crystal survives to each temperature, and leave out anharmonicity and thermal expansion.", "An instability between the calculated wavevectors could be missed, as could a weak one to a uniform strain.", "The Debye temperature is that of a Debye spectrum with the same mean frequency, and can lie far from the usual one, which rests on the sound waves.", "The dispersion's lines are in the reciprocal axes of the conventional cell, and run from Γ up to the wave that doubles the primitive cell. A point with * is interpolated, which is least sure for the lowest branches, and can make a real mode imaginary. At ζ = 0 the longitudinal modes have their shift for that direction. On a superlattice under 10 Å across, a low mode with * can be off by half or more, as one was in our test of HfVGe.", "Wavevectors q are in the reciprocal axes of the conventional cell."], "caution": "The crystal's structure or ground state is in some doubt; see the notes after the results.", "values": {"has_imaginary_modes": false, "highest_frequency_cm-1": 442, "optical_frequencies_at_gamma_cm-1": [57, 62, 75, 78, 78, 97, 108, 109, 110, 110, 110, 113, 121, 134, 134, 142, 149, 149, 161, 166, 174, 175, 176, 187, 195, 207, 208, 209, 214, 222, 224, 237, 239, 260, 264, 286, 288, 290, 292, 294, 298, 318, 324, 364, 368, 382, 397, 403, 410, 419, 439], "highest_longitudinal_frequency_at_gamma_cm-1": 442, "frequencies_at_zone_boundary_cm-1": {"q = (0, 1/2, 0)": [32, 32, 42, 42, 59, 59, 83, 83, 97, 97, 105, 105, 112, 112, 116, 116, 132, 132, 144, 144, 157, 157, 174, 174, 178, 178, 194, 194, 209, 209, 218, 218, 223, 223, 240, 240, 263, 263, 287, 287, 291, 291, 298, 298, 322, 322, 366, 366, 399, 399, 408, 408, 439, 439], "q = (1/2, 0, 0)": [37, 37, 66, 66, 71, 71, 86, 86, 88, 88, 104, 104, 114, 114, 127, 127, 145, 145, 145, 145, 152, 152, 168, 168, 182, 182, 191, 191, 210, 210, 212, 212, 222, 222, 233, 233, 256, 256, 287, 287, 289, 289, 301, 301, 322, 322, 361, 361, 395, 395, 418, 418, 437, 437], "q = (1/2, 1/2, 0)": [38, 38, 64, 64, 76, 76, 82, 82, 98, 98, 103, 103, 105, 105, 129, 129, 147, 147, 147, 147, 150, 150, 157, 157, 189, 189, 190, 190, 212, 212, 213, 213, 222, 222, 233, 233, 257, 257, 287, 287, 289, 289, 298, 298, 322, 322, 362, 362, 398, 398, 416, 416, 437, 437], "q = (1/2, 0, 1/2)": [61, 61, 74, 74, 101, 101, 106, 106, 111, 111, 117, 117, 119, 119, 127, 127, 140, 140, 186, 186, 197, 197, 203, 203, 208, 208, 230, 230, 231, 231, 234, 234, 243, 243, 259, 259, 273, 273, 284, 284, 298, 298, 298, 298, 307, 307, 348, 348, 361, 361, 373, 373, 418, 418], "q = (1/2, 1/2, 1/2)": [62, 62, 73, 73, 102, 102, 107, 107, 111, 111, 117, 117, 119, 119, 123, 123, 142, 142, 186, 186, 197, 197, 204, 204, 207, 207, 228, 228, 232, 232, 238, 238, 239, 239, 259, 259, 273, 273, 284, 284, 298, 298, 299, 299, 307, 307, 348, 348, 361, 361, 373, 373, 418, 418], "q = (0, 0, 1/2)": [83, 83, 88, 88, 97, 97, 110, 110, 112, 112, 123, 123, 125, 125, 134, 134, 148, 148, 174, 174, 186, 186, 202, 202, 205, 205, 224, 224, 234, 234, 237, 237, 237, 237, 255, 255, 273, 273, 284, 284, 293, 293, 301, 301, 312, 312, 347, 347, 362, 362, 375, 375, 410, 410], "q = (0, 1/2, 1/2)": [83, 83, 87, 87, 97, 97, 106, 106, 116, 116, 124, 124, 125, 125, 133, 133, 148, 148, 174, 174, 186, 186, 203, 203, 205, 205, 225, 225, 234, 234, 235, 235, 238, 238, 255, 255, 273, 273, 285, 285, 292, 292, 302, 302, 312, 312, 347, 347, 362, 362, 375, 375, 410, 410]}, "dispersion_cm-1": {"(ζ, 0, 0)": {"ζ = 0": [0, 0, 0, 57, 62, 75, 78, 81, 97, 108, 109, 110, 110, 112, 113, 122, 134, 134, 142, 149, 149, 161, 168, 173, 175, 176, 195, 207, 208, 209, 214, 221, 222, 223, 237, 240, 260, 264, 286, 288, 290, 292, 295, 298, 318, 324, 364, 368, 382, 403, 410, 419, 428, 442], "ζ = 1/4*": [35, 35, 39, 48, 69, 81, 82, 89, 91, 93, 106, 108, 111, 116, 116, 123, 132, 140, 144, 148, 149, 158, 170, 171, 180, 181, 196, 205, 210, 210, 210, 211, 222, 223, 234, 237, 256, 260, 287, 288, 289, 291, 297, 301, 319, 324, 363, 363, 390, 400, 411, 425, 428, 440], "ζ = 1/2": [37, 37, 66, 66, 71, 71, 86, 86, 88, 88, 104, 104, 114, 114, 127, 127, 145, 145, 145, 145, 152, 152, 168, 168, 182, 182, 191, 191, 210, 210, 212, 212, 222, 222, 233, 233, 256, 256, 287, 287, 289, 289, 301, 301, 322, 322, 361, 361, 395, 395, 418, 418, 437, 437]}, "(0, ζ, 0)": {"ζ = 0": [0, 0, 0, 57, 62, 75, 78, 78, 97, 108, 109, 110, 110, 110, 113, 121, 134, 134, 142, 149, 149, 161, 166, 173, 175, 176, 187, 207, 208, 209, 214, 220, 222, 223, 239, 243, 260, 264, 286, 288, 290, 292, 294, 303, 318, 324, 364, 368, 397, 403, 403, 410, 439, 439], "ζ = 1/4*": [17, 22, 31, 47, 60, 71, 74, 89, 98, 99, 107, 108, 111, 112, 113, 120, 132, 133, 143, 146, 153, 160, 173, 174, 176, 176, 187, 204, 208, 209, 216, 219, 223, 223, 239, 241, 261, 264, 287, 288, 290, 291, 295, 301, 319, 323, 364, 367, 397, 400, 405, 409, 439, 439], "ζ = 1/2": [32, 32, 42, 42, 59, 59, 83, 83, 97, 97, 105, 105, 112, 112, 116, 116, 132, 132, 144, 144, 157, 157, 174, 174, 178, 178, 194, 194, 209, 209, 218, 218, 223, 223, 240, 240, 263, 263, 287, 287, 291, 291, 298, 298, 322, 322, 366, 366, 399, 399, 408, 408, 439, 439]}, "(0, 0, ζ)": {"ζ = 0": [0, 0, 0, 57, 62, 75, 78, 78, 97, 108, 109, 110, 110, 110, 113, 121, 134, 134, 142, 149, 149, 163, 166, 173, 175, 176, 187, 195, 207, 208, 209, 214, 223, 231, 237, 239, 260, 264, 286, 288, 292, 294, 298, 318, 324, 364, 364, 368, 382, 397, 403, 410, 419, 439], "ζ = 1/4*": [63, 72, 73, 74, 84, 94, 99, 102, 106, 113, 114, 116, 119, 125, 125, 125, 126, 137, 168, 168, 179, 182, 185, 190, 194, 196, 196, 204, 208, 220, 224, 225, 237, 237, 244, 248, 255, 255, 283, 284, 290, 300, 301, 311, 324, 349, 362, 364, 364, 375, 388, 392, 415, 416], "ζ = 1/2": [83, 83, 88, 88, 97, 97, 110, 110, 112, 112, 123, 123, 125, 125, 134, 134, 148, 148, 174, 174, 186, 186, 202, 202, 205, 205, 224, 224, 234, 234, 237, 237, 237, 237, 255, 255, 273, 273, 284, 284, 293, 293, 301, 301, 312, 312, 347, 347, 362, 362, 375, 375, 410, 410]}}, "density_of_states": {"bin_width_cm-1": 25, "percent_of_modes": [0, 2, 5, 6, 14, 7, 4, 9, 9, 9, 5, 8, 5, 2, 6, 4, 4, 1]}, "mean_frequency_cm-1": 214, "mean_frequency_by_element_cm-1": {"Sr": 119, "Al": 281, "P": 251}, "debye_temperature_of_the_mean_frequency_K": 411, "widest_gap_cm-1": 0, "zero_point_energy_meV_per_atom": 39.8, "vibrational_free_energy_meV_per_atom": {"50 K": 39, "100 K": 37, "200 K": 21, "298 K": -4, "600 K": -122, "1000 K": -338}, "vibrational_entropy_J_per_K_mol_atoms": {"50 K": 2.5, "100 K": 8.7, "200 K": 20.3, "298 K": 28.8, "600 K": 45.3, "1000 K": 57.8}, "isochoric_heat_capacity_J_per_K_mol_atoms": {"50 K": 5.3, "100 K": 12.9, "200 K": 20.1, "298 K": 22.5, "600 K": 24.3, "1000 K": 24.7}, "isochoric_specific_heat_at_298_K_J_per_g_K": 0.459, "mean_on_site_force_constant_N_per_m": {"Sr": 86, "Al": 142, "P": 127}, "rms_displacement_along_one_axis_at_298_K_Å": {"Sr": 0.1, "Al": 0.088, "P": 0.089}, "rms_displacement_along_one_axis_at_0_K_Å": {"Sr": 0.044, "Al": 0.052, "P": 0.051}, "rms_displacement_by_axis_at_298_K_Å": {"Sr": {"a": 0.116, "b": 0.096, "c": 0.086}, "Al": {"a": 0.092, "b": 0.082, "c": 0.09}, "P": {"a": 0.099, "b": 0.082, "c": 0.084}}}, "structure": {"cell": {"a": 6.997, "b": 15.766, "c": 4.081}, "sites": [["Sr", "2a", 0, 0, 0], ["Sr", "4g", 0.3006, 0.2038, 0], ["Al", "4g", 0.1176, 0.421, 0], ["P", "4g", 0.2203, 0.5649, 0], ["P", "4g", 0.2718, 0.8446, 0]], "relaxed_in": "r²SCAN+rVV10", "starting_structure": "a guess, made by putting other elements into another crystal's structure, and relaxing or resizing it with learned potentials"}, "ground_state": {"method": "r²SCAN+rVV10", "program": "dft", "energy_above_hull_meV_per_atom": 29, "magnetic_order": "none"}, "notes_on_the_results": {"notes": ["The zone's boundary is listed only where a wave doubles the cell. The softest mode there has 62% of its kinetic energy on Sr, 26% on P and 12% on Al, and moves the atoms mostly along a.", "The spectrum has no gap wider than 6 cm⁻¹.", "The remaining notes are on the crystal's structure and ground state.", "The crystal lies 29 meV per atom above another structure of this formula, one from the Materials Project in space group C2/c.", "At its size, the gap in r²SCAN+rVV10 is typically 20 to 40% too narrow, by our tests, and can be under half the real one."]}, "run_times": {"this_property": ["r²SCAN+rVV10 single point (18 atoms, 64 k-points): 54 s on 4 vCPUs (Intel Xeon).", "r²SCAN+rVV10 single point, 78 runs: from 9 s (18 atoms, 64 k-points) to 54 s (36 atoms, 32 k-points) on 16 vCPUs, summing to 36 min.", "r²SCAN DFPT permittivity and Born charges with their ground state (18 atoms, 48 k-points, 416-point k-mesh for the density and further k-points of its own for the field's response): 2.3 min on 16 vCPUs (Intel Xeon).", "phonopy, phonon spectrum and thermal properties from given force constants (18 atoms): 3 s on 4 vCPUs (AMD EPYC).", "phonopy, phonon density of states from given force constants (18 atoms): 2 s on 4 vCPUs (AMD EPYC).", "phonopy, phonon dispersion from given force constants (18 atoms): 1 s on 4 vCPUs (AMD EPYC).", "Together these used 10 vCPU-hours."]}}